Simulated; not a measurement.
{"formula": "Ta4RhSi", "space_group": "P4/mcc", "property": "plasma frequency and Fermi velocity", "method": {"name": "r²SCAN", "program": "The DFT code and BoltzTraP2 26.3.1", "known_error": "In our tests on 28 metals, its plasma frequencies missed the measured ones by 13% in the median and were mostly too high, most of all in the magnets Fe and FeSn, at 1.7 and 2.6 times the measured."}, "notes": ["BoltzTraP2 interpolated the bands from 675 irreducible k-points. The sums over the Fermi surface are at 300 K, without spin–orbit coupling. The plasma frequency is Drude's, unscreened. All electrons are taken to have one mean free path λ, which isn't calculated. Correlations that make electrons heavier are left out."], "values": {"plasma_frequency_eV": 2.47, "rms_fermi_velocity_1e5_m_per_s": 1.93, "resistivity_times_mean_free_path_1e-16_ohm_m2": 17.8, "lowest_plasma_frequency_eV": 2.27, "highest_plasma_frequency_eV": 2.84, "resistivity_times_mean_free_path_along_best_axis_1e-16_ohm_m2": 15.6, "resistivity_times_mean_free_path_along_worst_axis_1e-16_ohm_m2": 19.1}, "structure": {"cell": {"a": 6.252, "c": 5.096}, "sites": [["Ta", "8m", 0.1601, 0.3423, 0], ["Rh", "2a", 0, 0, 0.25], ["Si", "2c", 0.5, 0.5, 0.25]], "relaxed_in": "r²SCAN", "starting_structure": "a calculated one from the Alexandria database"}, "ground_state": {"method": "r²SCAN", "program": "dft", "energy_above_hull_meV_per_atom": 98, "magnetic_order": "none"}, "notes_on_the_results": {"notes": ["The plasma frequency is 2.27 eV in the ab plane and 2.84 along c, with a root mean square of 2.47. On their own k-mesh, these sums have 1.05 states per eV and atom at the Fermi level.", "The resistivity times λ is 19.1 × 10⁻¹⁶ Ω m² in the ab plane and 15.6 along c, with a harmonic mean of 17.8."]}, "run_times": {"this_property": ["r²SCAN single point with band energies (12 atoms, 250 k-points, bands at 48 k-points): 27 s on 4 vCPUs (Intel Xeon).", "r²SCAN single point with band energies, 6 runs (12 atoms, 250 k-points): from 10 s (bands at 115 k-points) to 30 s (bands at 675 k-points) on 16 vCPUs (Intel Xeon), summing to 1.8 min.", "BoltzTraP2, band interpolation and Boltzmann transport, 4 runs (12 atoms, 8 bands): from 3 s (48 irreducible k-points) to 5 s (675 irreducible k-points) on 4 vCPUs (AMD EPYC), summing to 14 s.", "Together these used 31 vCPU-minutes."]}}